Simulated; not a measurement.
{"material": "amorphous SiO₂/largely crystalline HfO₂ with an oxide layer of 75% Nb and 25% Ta", "family": "dipole layers between amorphous silica and largely crystalline hafnia", "design": {"dopant": "Ta", "codopant": "Nb", "share": 75}, "added_cations_1e14_per_cm2": {"Nb": 5.44, "Ta": 1.81}, "method": "Learned potentials made this structure. NEP89 quenched the two films, and PET-MAD relaxed them, and then, with every mass set to 25 u, melted the middle of the stack at 5000 K, held it at 3200 K for 4.5 ps, cooled it to 1400 K in 9 ps and then to 100 K, and relaxed it. r²SCAN at 500 eV (PAW, Γ point, dipole correction) then relaxed it for up to 12 steps, towards 0.12 eV/Å. Atoms tagged 0 stayed where the potentials put them, and those tagged 2 moved as one body. The undoped stacks' and crystalline oxides' values were calculated beforehand in the DFT code, with the same PAW files. A threshold shift is the vacuum step of a blank, which is the same stack with a layer of HfO₂, less this stack's.", "check_against_measurements": "This method missed its check: for six elements, differences between mean shifts were 0.32 V off, where 0.25 was allowed and predicting no change gives 0.44. That supports a large change's direction, and not its size. The other quantities are unchecked. No measured shift was compared for Nb.", "limits": "There is no silicon channel, gate metal or fixed charge, and the layer was put at the interface by hand. The potentials have no explicit long-range electrostatics. PET-MAD's energies favour large dipoles more than r²SCAN's do, so it probably exaggerates differences between layers. The slab's free faces can set its gap. The melt's height is fixed by an assumed volume for each oxide, which the added thickness mostly repeats.", "note": "This is one small glass. Its step scatters from glass to glass by 0.6 to 1.2 V, depending on the layer, so only the mean of many is a prediction. A state's shares are as the DFT code divides it among the atoms, and another division would give other shares.", "zero_of_the_shifts": "The blank only adds HfO₂ to HfO₂, which should shift nothing, yet its vacuum step lies 0.26 ± 0.05 V from that of the stack with no layer, for an unknown cause. So the zero of these shifts is unsure by about that much, and those from the blank were mostly more negative than the measured ones.", "threshold_shift_of_all_cells_V": {"mean": -0.292, "standard_error": 0.065, "cells": 128, "mean_from_the_stack_with_no_layer": -0.027}, "r2SCAN": {"vacuum_step_hafnia_less_silica_eV": -0.525, "slab_gap_eV": 2.819, "highest_filled_state_shares": {"O": 0.94, "Si": 0.0, "Hf": 0.05, "Nb": 0.01, "Ta": 0.0}, "lowest_empty_state_shares": {"O": 0.32, "Si": 0.0, "Hf": 0.04, "Nb": 0.63, "Ta": 0.01}, "threshold_shift_V": -0.766, "largest_force_left_eV_per_angstrom": 0.63, "dopants": {"Nb": {"effective_coordination_number": 4.86, "oxygen_bond_angstrom": 1.938, "share_of_its_oxygens_on_Si": 0.12, "share_of_its_oxygens_on_Hf": 0.69}, "Ta": {"effective_coordination_number": 4.82, "oxygen_bond_angstrom": 1.932, "share_of_its_oxygens_on_Si": 0.0, "share_of_its_oxygens_on_Hf": 0.73}}, "Si_O_Si_bridges": 45, "oxygens_on_one_Si": 6, "O_O_bonds": 0}, "structure_from_the_learned_potentials": {"cell_angstrom": [10.5, 10.5, 30.0], "elements": "O Si O Si O O O Si Si Si Si O O O O O O O Si O O O O O O O O Si Si O O O Si Si Si Si O O O O O Si O Si Si O O Si O O O Si Si Si O O Si O O O O O O O O O O Si Si O O Si O O O Hf Hf O O O O Hf Hf O O Hf O O O Hf Hf O Hf O O O O O O Hf Hf Hf O Hf Hf O O O O O O O O O Hf Hf Hf O O O O Hf Hf O O O Hf O O Hf O Hf Hf O Hf O O O O Hf O O O O O O Nb Nb O O O O O O O O Ta Nb O O O Nb Ta O O O Nb O Nb O O O", "tags": "0001110010001000011100110010001011000011000011100001111111001111101111101221112211222212211111211122221112111111111222212222221111212121221222221111111111111111111111111111", "positions_angstrom": [[5.39, 8.342, 5.898], [2.246, 3.444, 5.982], [2.34, 6.485, 7.966], [3.532, 9.061, 10.916], [9.156, 5.234, 10.763], [6.362, 9.51, 12.662], [1.194, 2.421, 5.264], [0.856, 8.887, 6.48], [7.901, 4.427, 10.13], [4.861, 2.137, 6.596], [2.404, 6.354, 6.337], [0.125, 1.775, 7.589], [9.67, 9.313, 10.476], [1.341, 10.381, 6.043], [5.27, 7.155, 8.214], [6.27, 3.005, 6.608], [5.158, 4.375, 8.457], [3.509, 3.799, 10.377], [1.886, 1.138, 11.194], [5.397, 6.913, 12.208], [3.773, 2.955, 5.689], [7.704, 4.504, 8.492], [8.947, 9.944, 12.91], [2.95, 4.856, 13.104], [3.962, 6.274, 5.968], [1.108, 8.76, 8.078], [2.448, 8.055, 10.226], [6.443, 4.4, 7.461], [5.823, 9.786, 6.512], [7.312, 9.922, 5.923], [7.437, 0.296, 10.198], [1.628, 7.661, 5.742], [6.258, 5.558, 12.503], [7.064, 1.735, 10.81], [0.986, 2.712, 8.569], [5.941, 8.342, 9.069], [6.418, 5.698, 6.469], [5.719, 9.681, 8.14], [3.115, 0.12, 10.855], [9.245, 1.466, 18.695], [4.353, 1.982, 8.148], [0.433, 1.247, 6.086], [5.031, 0.62, 6.038], [8.786, 10.09, 6.476], [10.235, 9.5, 12.018], [4.984, 8.729, 10.312], [3.715, 8.709, 12.517], [1.553, 7.498, 8.98], [9.752, 8.802, 6.212], [9.444, 0.815, 5.624], [1.853, 4.984, 5.647], [2.6, 3.982, 11.742], [0.146, 5.176, 10.201], [5.282, 8.34, 12.973], [0.732, 0.297, 11.932], [2.242, 2.436, 12.145], [7.472, 0.1, 13.19], [5.641, 2.327, 10.323], [0.121, 3.906, 9.217], [8.699, 10.322, 8.091], [7.511, 8.278, 9.43], [6.706, 5.067, 11.008], [5.499, 4.357, 13.202], [0.344, 6.635, 9.559], [1.503, 1.772, 9.761], [2.088, 3.343, 7.581], [1.315, 4.978, 11.332], [8.39, 9.678, 9.545], [4.611, 3.112, 9.345], [8.158, 2.854, 10.42], [7.146, 1.482, 12.392], [5.295, 6.881, 6.612], [0.838, 7.478, 21.066], [7.732, 0.472, 24.732], [7.404, 9.222, 22.918], [4.366, 4.273, 14.927], [1.935, 7.576, 19.271], [6.023, 5.713, 19.072], [10.173, 0.477, 24.681], [4.875, 9.228, 22.722], [10.177, 0.098, 16.526], [9.601, 8.862, 17.082], [1.042, 3.972, 23.207], [2.481, 3.971, 24.734], [4.922, 7.476, 24.68], [8.878, 5.722, 24.307], [8.252, 9.026, 18.488], [7.732, 3.972, 24.736], [2.155, 2.222, 22.919], [7.072, 0.253, 19.24], [10.192, 2.246, 20.54], [0.59, 0.38, 21.044], [7.225, 7.418, 19.44], [0.192, 7.147, 16.774], [2.482, 0.471, 24.733], [3.204, 7.184, 17.664], [0.99, 5.768, 19.058], [3.088, 4.233, 16.477], [7.404, 2.223, 22.92], [3.626, 5.721, 24.308], [3.627, 9.22, 24.307], [6.292, 3.973, 23.208], [6.65, 2.274, 19.566], [4.705, 5.828, 20.664], [4.399, 9.546, 20.644], [2.154, 9.222, 22.919], [8.774, 3.765, 20.436], [8.576, 0.044, 20.681], [9.098, 2.466, 15.963], [4.923, 0.547, 18.945], [5.835, 4.046, 21.006], [3.342, 4.761, 19.794], [0.687, 3.977, 21.136], [6.184, 7.258, 21.15], [4.747, 2.094, 20.506], [1.041, 0.472, 23.208], [8.878, 2.222, 24.309], [10.173, 3.977, 24.677], [10.127, 2.229, 22.723], [3.448, 0.698, 21.092], [7.733, 7.472, 24.733], [1.042, 7.472, 23.205], [8.877, 9.222, 24.308], [2.482, 7.47, 24.731], [10.126, 9.231, 22.721], [10.126, 5.731, 22.722], [2.287, 4.008, 18.283], [7.278, 3.585, 17.505], [6.003, 0.441, 21.131], [10.068, 5.646, 20.522], [2.154, 5.72, 22.919], [1.789, 6.745, 13.372], [6.292, 7.472, 23.207], [6.929, 0.764, 17.267], [6.291, 0.471, 23.207], [5.977, 9.007, 19.409], [7.405, 5.721, 22.921], [10.173, 7.477, 24.678], [3.55, 7.591, 20.514], [3.627, 2.221, 24.309], [4.877, 2.228, 22.725], [4.922, 3.976, 24.68], [4.923, 0.474, 24.679], [4.876, 5.731, 22.723], [8.324, 8.232, 15.624], [0.281, 8.84, 18.931], [10.208, 5.521, 16.06], [9.909, 9.278, 20.65], [5.485, 8.162, 14.566], [0.423, 4.028, 16.895], [6.037, 7.659, 16.977], [1.83, 1.32, 17.023], [3.906, 9.711, 16.579], [8.846, 7.625, 20.744], [0.825, 2.678, 18.922], [2.731, 9.627, 19.052], [7.222, 4.12, 19.258], [7.048, 6.898, 15.385], [2.875, 7.309, 14.847], [7.326, 6.214, 13.601], [5.25, 5.849, 15.58], [7.188, 2.03, 16.042], [3.288, 0.487, 17.919], [8.54, 5.751, 19.066], [3.479, 2.384, 18.772], [0.41, 5.728, 14.336], [10.387, 1.862, 17.255], [8.345, 5.575, 16.031], [4.233, 7.824, 16.285], [7.364, 0.624, 14.704], [0.581, 8.216, 12.604], [5.534, 2.763, 15.499]]}, "structure_after_r2SCAN": {"cell_angstrom": [10.5, 10.5, 30.0], "elements": "O Si O Si O O O Si Si Si Si O O O O O O O Si O O O O O O O O Si Si O O O Si Si Si Si O O O O O Si O Si Si O O Si O O O Si Si Si O O Si O O O O O O O O O O Si Si O O Si O O O Hf Hf O O O O Hf Hf O O Hf O O O Hf Hf O Hf O O O O O O Hf Hf Hf O Hf Hf O O O O O O O O O Hf Hf Hf O O O O Hf Hf O O O Hf O O Hf O Hf Hf O Hf O O O O Hf O O O O O O Nb Nb O O O O O O O O Ta Nb O O O Nb Ta O O O Nb O Nb O O O", "tags": "0001110010001000011100110010001011000011000011100001111111001111101111101221112211222212211111211122221112111111111222212222221111212121221222221111111111111111111111111111", "positions_angstrom": [[5.39, 8.342, 5.898], [2.246, 3.444, 5.982], [2.34, 6.485, 7.966], [3.544, 9.029, 10.918], [9.093, 5.216, 10.739], [6.486, 9.029, 12.538], [1.194, 2.421, 5.264], [0.856, 8.887, 6.48], [7.834, 4.385, 10.137], [4.861, 2.137, 6.596], [2.404, 6.354, 6.337], [0.125, 1.775, 7.589], [9.668, 9.262, 10.403], [1.341, 10.381, 6.043], [5.27, 7.155, 8.214], [6.27, 3.005, 6.608], [5.158, 4.375, 8.457], [3.41, 3.758, 10.309], [1.864, 1.015, 11.13], [5.082, 6.668, 12.192], [3.773, 2.955, 5.689], [7.704, 4.504, 8.492], [8.95, 9.861, 12.837], [2.684, 4.63, 13.133], [3.962, 6.274, 5.968], [1.108, 8.76, 8.078], [2.441, 8.033, 10.229], [6.443, 4.4, 7.461], [5.823, 9.786, 6.512], [7.312, 9.922, 5.923], [7.424, 0.281, 10.155], [1.628, 7.661, 5.742], [5.932, 5.283, 12.387], [6.983, 1.66, 10.856], [0.986, 2.712, 8.569], [5.941, 8.342, 9.069], [6.418, 5.698, 6.469], [5.719, 9.681, 8.14], [3.133, 0.084, 10.742], [8.68, 0.736, 18.282], [4.353, 1.982, 8.148], [0.433, 1.247, 6.086], [5.031, 0.62, 6.038], [8.786, 10.09, 6.476], [10.208, 9.359, 11.953], [4.984, 8.669, 10.306], [3.763, 8.791, 12.511], [1.553, 7.498, 8.98], [9.752, 8.802, 6.212], [9.444, 0.815, 5.624], [1.853, 4.984, 5.647], [2.529, 3.859, 11.695], [0.08, 5.183, 10.172], [5.201, 8.108, 12.95], [0.791, 0.09, 11.888], [2.192, 2.314, 12.084], [7.391, -0.227, 13.101], [5.584, 2.29, 10.33], [0.121, 3.906, 9.217], [8.699, 10.322, 8.091], [7.512, 8.258, 9.394], [6.585, 5.024, 10.912], [5.096, 4.01, 12.835], [0.327, 6.628, 9.534], [1.439, 1.717, 9.74], [2.088, 3.343, 7.581], [1.233, 4.941, 11.334], [8.377, 9.657, 9.521], [4.596, 3.104, 9.339], [8.066, 2.829, 10.546], [6.965, 1.204, 12.398], [5.295, 6.881, 6.612], [0.106, 6.586, 20.684], [6.927, -0.228, 24.407], [6.599, 8.522, 22.593], [4.037, 3.868, 14.682], [1.201, 6.818, 18.903], [5.221, 5.053, 18.782], [9.368, -0.223, 24.356], [4.07, 8.528, 22.397], [9.918, -0.424, 16.185], [9.194, 8.497, 16.964], [0.236, 3.272, 22.882], [1.676, 3.27, 24.409], [4.117, 6.776, 24.355], [8.072, 5.022, 23.982], [7.717, 8.504, 18.377], [6.927, 3.272, 24.411], [1.349, 1.522, 22.594], [6.378, -0.379, 18.94], [9.444, 1.509, 20.194], [-0.144, -0.286, 20.751], [6.462, 6.786, 19.079], [0.04, 6.982, 16.655], [1.677, -0.229, 24.408], [2.8, 6.686, 17.394], [-0.047, 5.161, 18.427], [2.748, 3.699, 16.168], [6.599, 1.523, 22.595], [2.821, 5.021, 23.983], [2.822, 8.52, 23.982], [5.486, 3.273, 22.884], [5.966, 1.621, 19.322], [3.888, 5.23, 20.324], [3.666, 8.854, 20.321], [1.349, 8.522, 22.594], [8.015, 3.046, 20.145], [7.879, -0.344, 20.421], [8.561, 2.012, 15.77], [4.248, -0.056, 18.649], [4.935, 3.383, 20.663], [2.354, 4.627, 19.214], [-0.056, 3.304, 20.801], [5.349, 6.62, 20.794], [4.064, 1.386, 20.267], [0.236, -0.228, 22.883], [8.073, 1.522, 23.984], [9.368, 3.277, 24.352], [9.322, 1.529, 22.398], [2.706, -0.02, 20.748], [6.927, 6.772, 24.408], [0.237, 6.772, 22.88], [8.072, 8.522, 23.983], [1.676, 6.77, 24.406], [9.321, 8.531, 22.397], [9.32, 5.031, 22.397], [1.747, 3.287, 17.852], [6.611, 3.01, 17.268], [5.278, -0.27, 20.824], [9.339, 4.926, 20.214], [1.349, 5.02, 22.594], [1.346, 6.356, 13.306], [5.486, 6.772, 22.882], [6.198, 0.231, 17.019], [5.486, -0.229, 22.882], [5.262, 8.391, 19.057], [6.599, 5.021, 22.596], [9.368, 6.777, 24.353], [2.748, 6.999, 20.229], [2.822, 1.521, 23.984], [4.071, 1.528, 22.4], [4.117, 3.276, 24.355], [4.118, -0.227, 24.354], [4.07, 5.03, 22.399], [8.058, 7.804, 15.451], [-0.341, 8.275, 18.816], [9.941, 5.194, 16.201], [9.032, 8.678, 20.339], [5.356, 7.874, 14.541], [0.075, 3.456, 16.476], [5.814, 6.997, 16.948], [1.414, 1.04, 16.728], [3.459, 9.186, 16.299], [8.04, 7.054, 20.492], [0.133, 2.117, 18.618], [2.032, 8.985, 18.579], [6.447, 3.477, 19.04], [6.776, 6.492, 15.321], [2.599, 6.988, 14.63], [6.998, 5.736, 13.56], [4.844, 5.489, 15.328], [6.667, 1.519, 15.86], [2.7, -0.122, 17.597], [7.724, 5.091, 18.914], [2.889, 1.869, 18.629], [0.045, 5.462, 14.404], [9.887, 1.341, 16.933], [8.111, 5.192, 16.082], [3.855, 7.291, 16.081], [7.097, 0.075, 14.634], [0.402, 7.979, 12.497], [5.172, 2.274, 15.055]]}, "run_times": ["melt and quench of 2 cells with the learned potential PET-MAD, 64 runs (172 atoms): 2,526 to 6,703 s each on 4 vCPUs (AMD EPYC, Intel Xeon).", "r²SCAN relaxation, 128 runs (172 atoms): 105 to 1,336 s each on 16 vCPUs (AMD EPYC, Intel Xeon).", "HSE06 single point, 4 runs (172 atoms): 536 to 884 s each on 16 vCPUs (AMD EPYC)."]}